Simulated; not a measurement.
{"formula": "BiSe2", "space_group": "C2/m", "property": "lattice thermal conductivity", "of": {"temperature_K": 600}, "method": {"name": "the phonons' Boltzmann equation with three-phonon, four-phonon and isotope scattering, and wave-like tunnelling between branches, on forces from r²SCAN+rVV10", "program": "The DFT code, phono3py 4.13 and FourPhonon 1.3, with our own scripts for the force constants", "known_error": "In our test of r²SCAN+rVV10 near 300 K on 14 crystals of layers or chains, and none of molecules, it was typically a factor of 1.4 from the measured value, and mostly too high."}, "notes": ["The conductivity is a mean over directions, for the perfect lattice as it is at 0 K, whether or not that survives to this temperature.", "The force constants were fitted to the forces in 244 randomly displaced supercells, with Born charges found by perturbation theory with r²SCAN.", "Across weak bonds the value is the least sure: in three layered crystals, other random supercells moved it by 11 to 24%, and the ratio of the best direction to the worst by up to 37%.", "The strongest bonds set the cubic forces' share, which says little of a loosely held atom.", "The carriers' medians are weighted by the heat that each mode carries, and that of the free path needn't be the product of the other two. These medians follow whichever modes still carry the heat, so more scattering can raise them.", "The carriers' speed along a direction is only its part that way, and the figures that name no direction are of the mean.", "Branches are counted from the lowest at each wavevector.", "The phonons' mesh has 2,142 wavevectors, and a listed mode's share of the heat is that of all its equivalent wavevectors together. The modes nearest Γ also stand for the longer waves that the mesh misses, so their shares, and those of the lowest frequencies, depend on the mesh. The four-phonon rates are sampled at random, so the lifetime and share of a mode that is scattered mostly that way can be far off.", "Tunnelling between branches is in the conductivity, and is left out of the shares of the heat and of the medians.", "An element's sites are numbered in the order in which the structure lists them.", "Wavevectors q are in the reciprocal axes of the conventional cell.", "The vibrations are calculated without spin–orbit coupling, which can shift them with such heavy atoms.", "The remaining notes are on the crystal's structure and ground state.", "A crystal with this formula and space group has been made, but this one began from another, predicted structure, and needn't have the same arrangement of atoms.", "The ground state's two gaps alone don't show whether spin–orbit coupling has inverted the bands.", "Without spin–orbit coupling, the gap in r²SCAN+rVV10 of a compound of Pb, Bi or Po can be far wider than the real one, as it is in PbTe and Bi₂Te₃.", "With spin–orbit coupling a gap in r²SCAN+rVV10 is usually too narrow, unless the bands are inverted, so it needn't be nearer the real one than the gap without."], "caution": "Some of these results are doubtful; see the notes after them.", "structure": {"cell": {"a": 10.944, "b": 4.174, "c": 9.276, "beta": 127.7}, "sites": [["Bi", "4i", 0.0419, 0, 0.3251], ["Se", "4i", 0.3126, 0, 0.3795], ["Se", "4i", 0.4181, 0, 0.0426]], "relaxed_in": "r²SCAN+rVV10", "starting_structure": "a calculated one from the Alexandria database"}, "values": {"conductivity_W_per_m_K": 0.79, "conductivity_by_axis_W_per_m_K": {"a": 0.56, "b": 1.1, "c": 0.69}, "principal_conductivities_W_per_m_K": [0.55, 0.7, 1.1], "isotopically_pure_conductivity_W_per_m_K": 0.79, "conductivity_in_100_nm_grains_W_per_m_K": 0.66, "conductivity_by_axis_within_one_100_nm_grain_W_per_m_K": {"a": 0.48, "b": 0.97, "c": 0.56}, "frequency_below_which_heat_is_carried_in_100_nm_grains_cm-1": {"50%": 31, "90%": 95}, "percent_of_heat_by_the_lowest_three_branches_in_100_nm_grains": 71, "lattice_thermal_diffusivity_mm2_per_s": 0.54, "isochoric_heat_capacity_MJ_per_m3_K": 1.47, "heat_carriers": {"median_free_path_nm": 11, "median_speed_km_per_s": 1.5, "median_lifetime_ps": 6.6, "percent_of_heat_capacity_that_carries_half_the_heat": 1.0}, "heat_carriers_along_the_best_direction": {"median_speed_km_per_s": 1.3, "median_lifetime_ps": 5.0, "percent_of_heat_capacity_that_carries_half_the_heat": 1.2}, "heat_carriers_along_the_worst_direction": {"median_speed_km_per_s": 1.1, "median_lifetime_ps": 8.2, "percent_of_heat_capacity_that_carries_half_the_heat": 0.38}, "frequency_below_which_heat_is_carried_cm-1": {"50%": 26, "90%": 75}, "percent_of_heat_by_frequency_cm-1": {"0 to 20": 37, "20 to 40": 33, "40 to 60": 16, "60 to 80": 5, "80 to 100": 2, "100 to 120": 2, "over 120": 5}, "percent_of_heat_by_branch": {"1": 24, "2": 25, "3": 28, "4": 7, "5": 3, "6": 2, "7 to 18": 11}, "modes_that_carry_the_most_heat": [{"branch": 3, "at": "q = (0, 1/17, 0)", "equivalent_wavevectors": 2, "frequency_cm-1": 15, "speed_km_per_s": 3.1, "lifetime_ps": 42, "percent_of_heat": 2.7}, {"branch": 1, "at": "q = (1/7, 0, −2/63)", "equivalent_wavevectors": 2, "frequency_cm-1": 6, "speed_km_per_s": 2.0, "lifetime_ps": 87, "percent_of_heat": 2.2}, {"branch": 3, "at": "q = (0, 0, 1/9)", "equivalent_wavevectors": 2, "frequency_cm-1": 15, "speed_km_per_s": 2.9, "lifetime_ps": 41, "percent_of_heat": 2.2}, {"branch": 3, "at": "q = (1/7, 1/17, −2/63)", "equivalent_wavevectors": 4, "frequency_cm-1": 17, "speed_km_per_s": 2.8, "lifetime_ps": 23, "percent_of_heat": 1.9}, {"branch": 2, "at": "q = (0, 1/17, 1/9)", "equivalent_wavevectors": 4, "frequency_cm-1": 9, "speed_km_per_s": 1.3, "lifetime_ps": 75, "percent_of_heat": 1.4}, {"branch": 3, "at": "q = (0, 1/17, 1/9)", "equivalent_wavevectors": 4, "frequency_cm-1": 23, "speed_km_per_s": 3.2, "lifetime_ps": 12, "percent_of_heat": 1.4}, {"branch": 3, "at": "q = (1/7, 1/17, −1/7)", "equivalent_wavevectors": 4, "frequency_cm-1": 22, "speed_km_per_s": 3.2, "lifetime_ps": 12, "percent_of_heat": 1.4}, {"branch": 1, "at": "q = (1/7, 1/17, −2/63)", "equivalent_wavevectors": 4, "frequency_cm-1": 11, "speed_km_per_s": 2.0, "lifetime_ps": 31, "percent_of_heat": 1.3}], "heat_capacity_weighted_anharmonic_linewidth_percent_of_frequency": 7.8, "cubic_forces_at_classical_thermal_displacements_percent_of_harmonic": 28, "four_phonon_percent_of_heat_carrying_phonons_scattering": 16, "tunnelling_percent_of_conductivity": 16}, "ground_state": {"method": "r²SCAN+rVV10", "program": "dft", "energy_above_hull_meV_per_atom": 41, "magnetic_order": "none"}, "notes_on_the_results": {"notes": ["The direction of the lowest principal value lies 18° from the normal to b and c.", "The conductivity would be 18% higher without four-phonon scattering, and 1% lower in the relaxation-time approximation.", "Our own correction for the longest sound waves, which phono3py's mesh samples poorly, gives 9% of the conductivity.", "The grains' walls are taken to scatter every phonon. The conductivity in grains includes 0.12 W/(m K) of tunnelling, which was calculated again with the walls' scattering added to the modes' widths. The values by axis within one grain include tunnelling.", "Tunnelling isn't calculated again for the mean values without four-phonon scattering and with one isotope of each element, but is held at 0.12 W/(m K).", "By the fitted force constants, the lowest optical mode at Γ is 39 cm⁻¹, moving the atoms mostly along b, with 94% of its kinetic energy on Bi; and the lowest mode of the waves that double the cell, at q = (1, 0, 1/2), is 21 cm⁻¹, moving the atoms mostly along b, with 77% of its kinetic energy on Bi and 23% on Se (13% on Se2). Under 40 cm⁻¹ the fit can be off by tens of cm⁻¹, and can hide a weak instability. A mode can be low because its atoms are heavy, so these shares needn't show which atom is held most loosely.", "At 600 K its phonons are strongly damped. Heat then also shifts their frequencies, which is left out, and can change the value by a third or more.", "A separate calculation of its harmonic spectrum, by frozen waves, found no imaginary mode at its own wavevectors.", "The remaining notes are on the crystal's structure and ground state.", "Another structure of this formula, one from the Materials Project in space group C2/m too but with its atoms arranged differently, lies 26 meV per atom below the crystal."]}, "run_times": {"this_property": ["Drawing of randomly displaced supercells: 2 s on 4 vCPUs (AMD EPYC).", "r²SCAN+rVV10 single point, 246 runs: from 8 s (18 atoms, 24 k-points) to 26 s (30 atoms, 3×3×3 k-mesh) on 16 vCPUs, summing to 62 min.", "r²SCAN+rVV10 single point, 2 runs (18 atoms, 18 k-points): 21 to 23 s each on 4 vCPUs (AMD EPYC).", "r²SCAN DFPT permittivity and Born charges with their ground state (6 atoms, 240 k-points, further k-points of its own for the field's response): 63 s on 16 vCPUs (AMD EPYC).", "phono3py and FourPhonon, phonon Boltzmann transport with three-phonon scattering and randomly sampled four-phonon processes, after a fit of force constants to given forces (6 atoms, 2,142 three-phonon q-points): 9.0 min on 16 vCPUs (AMD EPYC).", "Together these used 19 vCPU-hours."]}}